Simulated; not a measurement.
{"formula": "La4MgZn5", "space_group": "P4/mmm", "property": "orbital make-up of the electronic states", "method": {"name": "r²SCAN, with Löwdin's projections of the states", "program": "our DFT code", "known_error": "In our tests on 61 crystals, our DFT code and VASP agreed within 0.05 eV on a centre and 1 point on a share nine times in ten, but another choice of orbitals often changes a share by 10 to 60% of itself, and typically moves a centre by 0.1 eV, or by 0.3 for an early metal's d and 0.7 for a metal's p."}, "notes": ["Our DFT code projects the states on free atoms' orbitals, made orthogonal by Löwdin's method, and our own script averages over energy, so counts and shares are approximate.", "A shell's centre is the mean energy of the middle 80% of its filled states, over all its element's atoms, and its marks are the means around their 10% and 90% points. Its count includes its share of the bonds, so a formally empty shell has one too.", "In our tests against measurement (in arXiv:1505.05245 and arXiv:2007.11150), r²SCAN put the d states of Zn and Cd 1.6 to 3.2 eV too high.", "Energies are from the Fermi level, and states are counted down to −12 eV, or −17 for La 5d and Zn 3d. A shell may have gaps between its marks, so its centre is a mean and needn't be a level. Weight in a distant band can pull a mark far out, and the centre too.", "Densities of states are of both spins, and are converged to about 5%, except beside narrow peaks and in dips. Those at the Fermi level are averaged over about 0.1 eV, so beside a steep edge they take in its tail.", "The rest of the states lies in shells that aren't named, such as most elements' outer s, or in no orbital, as between the atoms. Most metals' empty p shells aren't projected on, so their neighbours' counts and shares take in part of that weight.", "The d shell of La is wide enough to take in part of the neighbours' states, so its weight in the filled states and at the Fermi level can be too high.", "The f shell of La is empty in the free atom, so its count is mixed in from other states, and its weight in the filled states and at the Fermi level depends much on the projection."], "caution": "The crystal's structure or ground state is in some doubt; see the notes after the results.", "values": {"filled_shells": {"La 5d": {"electrons_per_atom": 2.7, "centre_eV": -1.57, "lower_mark_eV": -4.4, "upper_mark_eV": -0.2}, "La 4f": {"electrons_per_atom": 0.2, "centre_eV": -0.97, "lower_mark_eV": -4.0, "upper_mark_eV": -0.1}, "Zn 3d": {"electrons_per_atom": 10.0, "centre_eV": -7.2, "lower_mark_eV": -7.3, "upper_mark_eV": -7.1}}, "states_at_the_fermi_level_per_eV_per_atom": 0.76, "mean_states_per_eV_per_atom_in_ranges_from_the_fermi_level": {"−1.5 to 0 eV": 0.73, "−0.3 to 0 eV": 0.84, "0 to 0.3 eV": 0.67, "0 to 1.5 eV": 0.87}, "shares_at_the_fermi_level_percent": {"La 5d": 65, "La 4f": 7, "Zn 3d": 1, "the rest": 27}, "states_at_the_fermi_level_per_eV_per_atom_of_its_element": {"La 5d": 1.24, "La 4f": 0.12, "Zn 3d": 0.013}}, "structure": {"cell": {"a": 3.67, "c": 18.385}, "sites": [["La", "2g", 0, 0, 0.1888], ["La", "2g", 0, 0, 0.395], ["Mg", "1a", 0, 0, 0], ["Zn", "1d", 0.5, 0.5, 0.5], ["Zn", "2h", 0.5, 0.5, 0.078], ["Zn", "2h", 0.5, 0.5, 0.2924]], "relaxed_in": "r²SCAN", "starting_structure": "a calculated one from the Alexandria database"}, "ground_state": {"method": "r²SCAN", "program": "our DFT code", "energy_above_hull_meV_per_atom": 71, "magnetic_order": "ferrimagnetic", "kind_of_order_is_decided_in_this_method": false}, "notes_on_the_results": {"notes": ["Within 1.5 eV of the Fermi level the density of states, per eV and atom and averaged over about 0.1 eV, is highest (1.30) at +1.35 eV. Within 1.5 eV of the Fermi level it is lowest (0.50) at the lower end of that range.", "The remaining notes are on the crystal's structure and ground state.", "The magnetic order is undecided, since the lowest states are too close to rank with confidence. DFT often gives a metal weak moments that the real one lacks, so this one's may not be real."]}, "run_times": {"this_property": ["Our DFT code, r²SCAN single point with density of states, 2 runs (10 atoms, 1,296-point k-mesh for the density of states, spin-polarised): 59 s (300 k-points) and 70 s (675 k-points) on 16 vCPUs (AMD EPYC)."]}}